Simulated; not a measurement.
{"formula": "Sc6GeSe3S2", "space_group": "C2/m", "property": "optical response and colour of a metal", "method": {"name": "r²SCAN", "program": "dft", "known_error": "In our tests on 21 metals, its reflectance near 633 nm missed the measured one by 4 percentage points in the median, but by 19 to 28 in copper, TiN and AuAl₂, and in an earlier test by 38 in VN."}, "notes": ["The spectrum is that of independent particles, without local fields or spin–orbit coupling. The free electrons' damping isn't calculated, but taken as 0.1 eV. The transitions between bands are smeared by 0.1 eV, and their lifetimes, which would smooth peaks and dips, are left out.", "A reflectance is a flat surface's at normal incidence, and the colour is that of its mirror reflection in daylight. They and ε are means over polarisations. The film is free-standing and has that mean ε, and the sunlight is AM1.5G. The sphere is far smaller than the wavelength, and a value for a range is a mean over photon energy. The dip is the lowest clear local minimum from 390 to 750 nm, and its place is only rough.", "The lowest plasmon is taken as the first energy at which ε₁ rises through zero with an ε₂ under 2, or under 5 if that zero is sharp. The strongest peak of energy loss can lie far higher. Over 8 eV ε₁ often grazes zero, so the plasmon can be many eV wide, and another zero could have counted. Its energy hasn't been tested against measurement."], "structure": {"cell": {"a": 6.576, "b": 11.388, "c": 6.66, "beta": 109.2}, "sites": [["Sc", "4i", 0.2585, 0, 0.7714], ["Sc", "8j", 0.2434, 0.1671, 0.229], ["Ge", "2a", 0, 0, 0], ["Se", "2d", 0, 0.5, 0.5], ["Se", "4h", 0, 0.1668, 0.5], ["S", "4g", 0, 0.3333, 0]], "relaxed_in": "r²SCAN", "starting_structure": "a calculated one from the Alexandria database"}, "values": {"unscreened_plasma_energy_of_free_electrons_eV": 3.95, "least_unscreened_plasma_energy_over_polarisations_eV": 3.32, "polarisation_of_plasmon_and_onset": "in the direction in which the crystal conducts best", "lowest_plasmon_eV": 18.4, "interband_onset_eV": null, "reflectance_percent": {"450 nm": 30, "550 nm": 30, "633 nm": 25, "650 nm": 25}, "permittivity_at_633_nm": {"ε1": 3.0, "ε2": 5.4}, "dip_in_reflectance": {"wavelength_nm": 670, "reflectance_percent": 25}, "interband_ε2": {"0.5 eV": 15, "0.75 eV": 6.5, "1 eV": 16, "1.25 eV": 7.5, "1.5 eV": 4.9, "2 eV": 5.4, "3 eV": 5.8, "5 eV": 7.5}, "colour_CIELAB": {"L*": 61, "a*": -5, "b*": -2, "C*": 6}, "sunlight_absorbed_by_an_opaque_piece_percent": 53, "daylight_through_a_10_nm_film_percent": 52, "width_of_hyperbolic_range_eV": 0.0, "absorption_of_a_small_sphere_in_water_um2_per_um3": {"400 to 700 nm": 20, "700 to 1350 nm": 17}, "mean_interband_ε2_from_800_to_2500_nm": 9.2}, "ground_state": {"method": "r²SCAN", "program": "dft", "energy_above_hull_meV_per_atom": 19, "magnetic_order": "none"}, "notes_on_the_results": {"notes": ["The free electrons' plasma energy is 3.95 eV (4.3 along a, 4.2 along b and 3.3 perpendicular to the ab plane). The plasmon is given for light polarised in the direction in which the crystal conducts best. That polarisation's ε₁ first rises through zero at 1.68 eV, but with an ε₂ of 3.3 that is too damped to count as a plasmon. With such a loss a zero counts only if its width is under a fifth of its energy, and this one's width is 0.39 eV. The lowest zero that is sharp, or has little loss, is the plasmon at 18.40 eV.", "Up to 8 eV, the mean ε₂ of the transitions between bands has local peaks of 16 at 1.0 eV, 7.6 at 2.5 eV and 8.0 at 5.3 eV. For light polarised in the direction in which the crystal conducts best, the ε₂ of the transitions between bands is already over 1 at 0.3 eV, the lowest energy that is looked at, so no onset is given. A clear window, in which it stays under 1 just above the plasmon, is looked for only where the plasmon lies under 5 eV.", "At 633 nm, depending on the polarisation, the reflectance runs from 23 to 30%, a contrast of 7 points.", "Between 0.5 and 5 eV, a small sphere of it in water absorbs with its most prominent peak at 1.52 eV, where its cross-section for each volume is 39 μm² per μm³ and ε is −3.1 + 3.2i for the polarisation that absorbs most. The sphere's plasmon needs ε₁ near −3.5 and a small ε₂.", "From 0.70 eV to 1.01 eV, ε₁ is negative for one polarisation and positive for another, and that is the widest of several such stretches. But to count as hyperbolic it has to be larger in size than ε₂ in both, and no such range is 0.05 eV wide. Within that stretch it comes nearest at 0.80 eV, where ε is −33 + 9.0i along b and 13 + 14i perpendicular to the ab plane."]}, "run_times": {"this_property": ["r²SCAN single point with independent-particle optics (12 atoms, 256 k-points, 128-point k-mesh for the optics, 170 bands, k·p interpolation between the k-points): 50 s on 16 vCPUs (AMD EPYC)."]}}